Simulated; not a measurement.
{"formula": "Mg2SnO4", "space_group": "Pbam", "property": "band gap", "method": {"name": "HSE06, without phonons or spin–orbit coupling, but for the values that name the coupling", "program": "dft"}, "notes": ["The change that spin–orbit coupling makes to the gap is from HSE06 made self-consistent with it.", "Coordinates of k are in the reciprocal axes of the conventional cell."], "caution": "The crystal's structure or ground state is in some doubt; see the notes after the results.", "values": {"band_gap_eV": 4.7, "gap_type": "indirect", "valence_top_at": "zone-boundary point k = (0, 0, 0.5)", "conduction_bottom_at": "Γ", "least_direct_gap_eV": 4.75, "least_direct_gap_at": "Γ", "band_gap_with_spin_orbit_eV": 4.7, "least_direct_gap_with_spin_orbit_eV": 4.75}, "structure": {"cell": {"a": 5.149, "b": 9.828, "c": 3.069}, "sites": [["Mg", "4g", 0.0191, 0.288, 0], ["Sn", "2b", 0, 0, 0.5], ["O", "4g", 0.2097, 0.0886, 0], ["O", "4h", 0.2196, 0.8243, 0.5]], "relaxed_in": "r²SCAN", "starting_structure": "a calculated one from the Alexandria database"}, "ground_state": {"method": "r²SCAN", "program": "dft", "energy_above_hull_meV_per_atom": 43, "band_gap_eV": 3.74, "band_gap_with_spin_orbit_eV": 3.75, "magnetic_order": "none"}, "notes_on_the_results": {"notes": ["The remaining notes are on the crystal's structure and ground state.", "The crystal lies 43 meV per atom above another structure of this formula, one from Alexandria in space group P4_122."], "on_the_method": {"known_error": "In our tests on crystals other than halides to which it gave 4 to 6 eV, HSE06 missed 14 measured band gaps by 0.4 eV on average, nearly always too narrow, and 28 edges of absorption by as much, either way."}}, "run_times": {"this_property": ["HSE06 single point with band energies, 2 runs (14 atoms, 30 k-points): 12 s (bands at 5 k-points) and 14 s (bands at 1 k-point) on 16 vCPUs (AMD EPYC).", "HSE06+SOC single point with band energies (14 atoms, 30 k-points, bands at 1 k-point): 81 s on 16 vCPUs (AMD EPYC).", "Together these used 29 vCPU-minutes."]}}